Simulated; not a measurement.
{"step": "WCl6* + Zn* → WCl5* + ZnCl*", "face": "W(110)", "about": "Part of a network of reactions for the thermal atomic layer deposition of W on itself. The slab was cut from the crystal at rev-vdW-DF2's lattice (a = 3.172 Å), and is 6.7 Å thick, with its lowest 50% of atoms held. In rev-vdW-DF2's tests of this slab with Cl, CO and an adatom, a finer k-mesh than the energies' moved an energy of adsorption by up to 0.04 eV (2.1%), a wider cell (where the site was the same) by 0.010 eV (0.5%), and more held layers by 0.02 eV (0.8%), where the percentages are of those energies' mean size.", "method": "Plane-wave PAW DFT in our DFT code. rev-vdW-DF2 made the structures and vibrations, from starts that learned potentials proposed, and r²SCAN+rVV10, optB88-vdW and RPBE are single points on those structures. optB88-vdW is close kin to rev-vdW-DF2, so their agreement shows little, and RPBE has no dispersion, so it binds large fragments too weakly. A star marks what is adsorbed. Each fragment is alone in its cell on a clean face, where a film that grows is crowded and rough. Energies are electronic, with no zero-point energy unless they say so. The slab is W64, with its lowest 32 atoms held, in a cell of 1.14 nm² by 25 Å, with a dipole correction. Its k-mesh is 3×3 for structures and 3×3 for energies, which are extrapolated from a Gaussian smearing of 0.2 eV. Each energy had a search for lower electronic states. rev-vdW-DF2's also tested for a magnet, and the other methods have spin only where it found one. Wavenumbers are with the slab held still, so by the reduced mass the stretch of a bond to one of its atoms is too low, by up to about half where that atom is much the lighter. Reactants and products are each at their lowest found, and apart, from runs that aren't among those timed here. For a metal complex that any cycle doses, a whole silane, H2, O2, O3 and N2O, that is only among the forms in which it lands from the gas. Atoms count as bonded within 1.22 times the sum of their covalent radii plus 0.1 Å, and hollows of different stacking aren't told apart.", "search": "The learned potential PET-MAD began 36 scans and 80 guesses with the bonds half made, and refined the lowest. Another learned potential climbed from 32 copies of the lowest tops. DFT tried 3 of the lowest paths, and a lower one may exist. Moves between sites and conformers are taken to be faster than the step. One calculator jumped between all these structures, which is the likely cause of any warning on its trajectory's energy.", "known_errors": ["Against 15 barriers of small molecules on Ru, Rh, Ir and NiAl, derived from measurements (three are those of functionals that match molecular beams, one of them RPBE), the mean absolute error was 0.41 eV (46% of the mean size) in rev-vdW-DF2, 0.50 (55%) in r²SCAN+rVV10, 0.35 (39%) in optB88-vdW and 0.16 (18%) in RPBE. On average rev-vdW-DF2 put the 7 from the gas 0.56 eV (77%) too low, the 5 splittings on the surface 0.29 eV (31%) too low and the 3 recombinations 0.28 eV (22%) too high. In rev-vdW-DF2, 29 differences between them of over 0.2 eV (0.87 on average) were 58% off, and 86% had the right sign. So rev-vdW-DF2 missed our pass mark (0.2 eV and 25%, with differences under 50% off and 85% right in sign). RPBE met it. Trends between faces are barely tested. No measured case had a halogen, a precursor or a large ligand, or was on Mo or a silicide.", "In all 26 whole reactions that were checked against tabulated enthalpies (of metal halides, carbonyls and RuO₄), all four methods put the way from the gaseous precursor to the film too far uphill, by a mean 1.6 to 1.9 eV a molecule (47% to 57% of the mean size). Their spread doesn't show this error, and how it's shared among the steps is unknown.", "A random 162 steps were searched again on PET-MAD alone, about three times as hard and from another seed. In rev-vdW-DF2 its top was over 0.1 eV lower (about 14% of a typical barrier) in 24, and that much higher in 11. Only 10 of the lower ones were converged saddles that lead to the products, and those were at most 0.5 eV lower.", "As a test of the program alone, VASP made r²SCAN+rVV10 single points on the same structures for 1099 steps of smaller fragments without spin. Its barriers differed from our DFT code's by a mean 0.004 eV (0.6% of their mean size), and by at most 0.03."], "outcome": "On the lowest proposed path DFT couldn't converge this step's saddle, so the barrier is only an estimate, which may be too high or too low. The top is no stationary point: DFT relaxed it with its reacting coordinates held where PET-MAD's path was highest, and with springs on any other bond within the adsorbate that was about to part. ", "reaction_energy_eV": {"rev-vdW-DF2": -3.44, "r²SCAN+rVV10": -3.53, "optB88-vdW": -3.27, "RPBE": -2.79, "range": "0.74 eV, 23% of their mean size (0.26 eV without RPBE)", "signs": "agree"}, "in_rev-vdW-DF2": {"apart": {"WCl6*": "Cl to 2 W (×2); Cl to 1 W", "Zn*": "Zn to 4 W", "WCl5*": "W to 4 W; Cl to 1 W (×2); Cl to 2 W (×2)", "ZnCl*": "Zn to 3 W; Cl to 1 W"}, "at_the_top": {"bonds_to_the_slab_Å": {"Cl3–W(s)": [2.56, 2.61], "Cl6–W(s)": [2.51], "Cl7–W(s)": [2.5], "Zn8–W(s)": [2.66, 2.66, 2.8]}, "own_bonds_Å": {"W1–Cl2": 2.29, "W1–Cl3": 2.63, "W1–Cl4": 2.28, "W1–Cl5": 2.28, "W1–Cl6": 2.49, "W1–Cl7": 2.43}, "bader_charge_e": -1.19, "bader_charges_e": {"W1": 1.89, "Cl2": -0.46, "Cl3": -0.6, "Cl4": -0.45, "Cl5": -0.46, "Cl6": -0.59, "Cl7": -0.57, "Zn8": 0.06}, "work_function_eV": {"clean": 5.02, "with_it": 5.45}, "d_band_centre_of_the_bonded_atoms_when_clean_eV": 0.0, "moment_of_the_cell_μB": 1.73, "largest_move_of_a_slab_atom_Å": 0.07, "wavenumbers_cm-1": "26i 24 39 46 54 59 71 91 96 98 105 126 139 143 150 153 170 197 232 240 266 349 358 367", "structure_Å": "W1 0.00 0.00 3.94; Cl2 1.14 1.60 5.11; Cl3 -0.49 1.93 2.22; Cl4 -2.10 0.46 4.69; Cl5 0.52 -1.74 5.32; Cl6 -1.00 -1.64 2.35; Cl7 1.94 -0.38 2.53; Zn8 1.48 -4.40 2.09; W(s) -1.95 1.88 0.05; W(s) 0.83 1.90 0.03; W(s) -1.08 -0.76 0.01; W(s) 1.74 -0.68 0.05; W(s) 0.79 -5.90 0.00; W(s) -0.12 -3.34 0.05; W(s) 2.65 -3.27 -0.01"}}, "notes": ["WCl6* is taken as it lands from the gas, with no full bond from its W to the slab. A form with one may be much lower, and may be the one in which it lands on another face.", "In optB88-vdW the top lies below the reactants or the products, so the barrier is only the rise to the higher of those."], "run_times": ["a search for a fragment's poses with the learned potential PET-MAD (71 atoms): 601 s on 16 vCPUs (AMD EPYC).", "a search for a step's saddles with the learned potential PET-MAD (72 atoms): 2,702 s on 16 vCPUs (AMD EPYC).", "a run of our DFT code that needed more memory (72 atoms): 4,594 s on 16 vCPUs (AMD EPYC).", "rev-vdW-DF2 search for a saddle and its ends in our DFT code, with the learned potential PET-MAD choosing the steps (72 atoms): 6,906 s on 32 vCPUs (Intel Xeon).", "rev-vdW-DF2 relaxation of a slab in our DFT code (64 atoms): 78 s on 16 vCPUs (Intel Xeon).", "rev-vdW-DF2 single point on a slab in our DFT code, with a search for lower electronic states, 3 runs (64 to 72 atoms): 122 to 1,298 s each on 16 vCPUs (AMD EPYC, Intel Xeon).", "r²SCAN+rVV10 single point on a slab in our DFT code, with a search for lower electronic states, 2 runs (64 to 72 atoms): 151 to 914 s each on 16 vCPUs (AMD EPYC).", "optB88-vdW single point on a slab in our DFT code, with a search for lower electronic states, 2 runs (64 to 72 atoms): 45 to 305 s each on 16 vCPUs (AMD EPYC).", "RPBE single point on a slab in our DFT code, with a search for lower electronic states, 2 runs (64 to 72 atoms): 29 to 223 s each on 16 vCPUs (AMD EPYC).", "searches for saddles and their ends with a learned potential, and not DFT (72 atoms): 56 s on one shared H100.", "rev-vdW-DF2 force constants of an adsorbate by finite differences in our DFT code, 2 runs (72 atoms): 1,646 to 3,395 s each on 16 vCPUs (AMD EPYC)."]}